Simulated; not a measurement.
{"formula": "YMg3Zn", "space_group": "P2_1/m", "property": "Bader charges", "method": {"name": "r²SCAN, with Bader's analysis of the density", "program": "our DFT code", "known_error": "In our tests on over 100 crystals, our DFT code's and VASP's mean charges of an element differed by 0.01 e in the median, and by about 0.3 e at most, in perchlorates, where our DFT code's match a calculation with all the electrons."}, "notes": ["Sites are numbered by element in the order of the structure's list, and are given only where an element's atoms differ by 0.05 e or more.", "A Bader charge is not an oxidation state: in a salt it's usually smaller, and in an alloy it also counts how the atoms share the space.", "Our own script averages the atoms' charges, and gives any maximum of the density on a bond between two like atoms of a non-metal or metalloid to those atoms.", "Electrons between the atoms, as in an electride, count as an atom's unless the density has a maximum there."], "structure": {"cell": {"a": 7.386, "b": 3.983, "c": 8.142, "beta": 106.41}, "sites": [["Y", "2e", 0.1798, 0.25, 0.1643], ["Mg", "2e", 0.0876, 0.25, 0.653], ["Mg", "2e", 0.6564, 0.25, 0.481], ["Mg", "2e", 0.6641, 0.25, 0.0989], ["Zn", "2e", 0.5013, 0.25, 0.7515]], "relaxed_in": "r²SCAN", "starting_structure": "a calculated one from the Alexandria database"}, "values": {"mean_charges_e": {"Y": 1.28, "Mg": 0.68, "Zn": -3.31}, "charges_of_unlike_sites_e": {"Mg1": 0.01, "Mg2": 1.13, "Mg3": 0.88}, "mean_basin_volumes_Å3": {"Y": 22.2, "Mg": 15.9, "Zn": 44.9}}, "ground_state": {"method": "r²SCAN", "program": "our DFT code", "energy_above_hull_meV_per_atom": 52, "magnetic_order": "none"}, "run_times": {"this_property": ["Our DFT code, r²SCAN single point with Bader charges (10 atoms, 384 k-points): 15 s on 16 vCPUs (AMD EPYC)."]}}